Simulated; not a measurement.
{"formula": "CsCuTc2O8", "space_group": "P-3", "property": "band gap", "method": {"name": "HSE06, without phonons or spin–orbit coupling, but for the values that name the coupling", "program": "dft", "known_error": "In our tests on nine compounds of Cu with an early transition metal, HSE06 was usually too wide, by 0.3 eV on average, and in two such oxides of Ag it was within 0.25."}, "notes": ["HSE06's band edges were sought on its k-mesh, at points where the ground state's bands lie at or near their edges, and where its own levels pointed to a narrower gap. So a place that symmetry doesn't fix is usually taken from those bands, and is only rough.", "Coordinates of k are in the reciprocal axes of the conventional cell.", "The remaining notes are on the crystal's structure and ground state.", "r²SCAN binds monovalent Cu in oxides too weakly against divalent Cu and the metal, by about 0.1 eV for each Cu atom in our test against measurement. So it makes Cu₂O unstable against CuO and Cu, though the real one is stable."], "structure": {"cell": {"a": 5.409, "c": 8.341}, "sites": [["Cs", "1a", 0, 0, 0], ["Cu", "1b", 0, 0, 0.5], ["Tc", "2d", "1/3", "2/3", 0.2899], ["O", "2d", "1/3", "2/3", 0.0837], ["O", "6g", 0.0637, 0.3375, 0.3549]], "relaxed_in": "r²SCAN", "starting_structure": "a calculated one from the Alexandria database"}, "values": {"band_gap_eV": 1.84, "gap_type": "indirect", "valence_top_at": "L", "conduction_bottom_at": "near k = (0.66, −0.32, 0.2)", "least_direct_gap_eV": 1.95, "least_direct_gap_at": "near k = (0.61, −0.22, 0.17)", "band_gap_with_spin_orbit_eV": 1.83}, "ground_state": {"method": "r²SCAN", "program": "dft", "energy_above_hull_meV_per_atom": 9, "band_gap_eV": 1.05, "magnetic_order": "none"}, "notes_on_the_results": {"notes": ["The gap with spin–orbit coupling is HSE06's, less the 0.01 eV that the coupling takes from the gap in r²SCAN on this structure."]}, "run_times": {"this_property": ["HSE06 single point with band energies (12 atoms, 81 k-points, bands at 5 k-points): 35 s on 16 vCPUs (Intel Xeon).", "r²SCAN+SOC single point with band energies (12 atoms, 48 k-points, with a search for the band edges over many further k-points): 6 s on 16 vCPUs (AMD EPYC).", "Together these used 11 vCPU-minutes.", "Of these, the runs added for a study of the band edges with spin–orbit coupling (methods run: r²SCAN+SOC) used 96 vCPU-seconds.", "A calculation may also rest on runs that weren't added for it."]}}